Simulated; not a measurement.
{"material": "Ti₃Au on Ge(110)", "family": "metallic compounds on silicon and germanium", "design": {"semiconductor": "Ge", "face": "(110)", "contact": "Ti3Au"}, "name": "Ti₃Au on Ge(110)", "semiconductor": "Ge", "semiconductor_face": "(110)", "contact": "Ti3Au", "contact_structure": "relaxed from COD 1510314", "contact_space_group": "Pm-3n", "spin": "none, so any magnetic order is left out", "terminating_element": null, "segregated_element": null, "method": "Periodic cells of alternating semiconductor and contact, each with two interfaces and its own orientation of the contact, which takes the strain. The learned potential PET-MAD chose each cell's endings and arrangement. Our DFT code then relaxed all but the semiconductor's middle in r²SCAN (PAW, 480 eV). A barrier joins r²SCAN's Fermi level to the bulk's HSE06 band edges through the electrostatic potential in that middle, with spin–orbit coupling in the valence edge. It and the interface energy are means of the cell's two interfaces. The interface energy is against the bulk semiconductor and the strained contact, whose strain energy is the learned potential's, at the chemical potentials given, and against the pure element for any added atoms. A relaxation has settled once its forces are under 0.12 eV/Å and the next step promises under 0.03 eV, or once they are under 0.35 eV/Å and two steps have gained under 0.03 eV.", "check_against_measurements": {"summary": "This method failed its comparison with measurements on such contacts. Against published barriers of 12 compound contacts on Si and Ge, half of them sputtered nitrides and most with one reading, it was 0.30 eV off (root mean square). The difference between two contacts was 0.36 eV off, which is worse than the 0.26 eV of predicting none, and had the right sign in only 7 of 18 pairs that differ by 0.2 eV or more. Three of the nitrides, including the worst miss, had an amorphous layer at the interface, which the calculation lacks, but it fails without them too. SiGe and interface energies are unchecked. So these values are this method's, and aren't known to be a real contact's.", "properties": {}}, "known_limit": "In the comparison with measurements, six of the seven contacts on Ge whose electron barriers were calculated under 0.35 eV measure 0.49 to 0.60 eV. So a low calculated electron barrier on Ge, or a high one for holes, is probably not a real contact's.", "notes": ["every interface is clean and at 0 K; the search lets the outer 3 to 4 Å of each crystal mix, which for a reactive metal can take up most or all of the contact, as that may be only 11 Å thick", "the search is short and can miss the lowest arrangement, and the barriers have no image lowering or band bending", "the k-mesh is shifted to leave out the zone's centre, so states at a band's very edge aren't sampled; a negative barrier means that the Fermi level lies in the band, and its size is rough", "VASP supplied the band edges' small steps from the k-mesh to the true extrema, and the spin–orbit shift"], "caution": "Some of these results are doubtful; see the notes after them.", "electron_barrier_eV": 0.59, "hole_barrier_eV": 0.06, "hse06_band_gap_eV": 0.65, "interface_energy_J_per_m2": -0.02, "values_are": "means over the cells", "cells_without_a_result": 0, "barrier_standard_error_eV": 0.23, "barrier_standard_error_is": "from the difference between a cell's two interfaces", "chemical_potentials_against_the_elements_eV": {"Ge": 0.0, "Ti": -0.27, "Au": -0.8}, "cells": [{"contact_face": "(110)", "contact_strains_percent": [-3.3, -3.3], "area_angstrom2": 68.3, "formula": "Au12Ge74Ti50", "electron_barrier_eV": 0.59, "hole_barrier_eV": 0.06, "interface_energy_J_per_m2": -0.02, "rough_electron_barriers_at_the_semiconductors_upper_and_lower_faces_from_the_field_in_its_middle_eV": [0.82, 0.36], "depth_of_the_deepest_atom_whose_bonding_differs_from_the_bulks_angstrom": 4.2, "k_mesh": [4, 4, 1], "largest_force_eV_per_angstrom": 0.098, "relaxation_settled": true, "thickest_mixed_layer_angstrom": 3.6, "contact_atoms": 62, "contact_atoms_over_3.6_angstrom_from_the_semiconductors": 32, "structure_from_the_learned_potential": {"lattice_angstrom": [[4.013, 5.676, 0.0], [-8.027, 5.676, 0.0], [2.548, -3.305, 37.63]], "species": ["Au", "Au", "Au", "Au", "Ti", "Ti", "Ti", "Ti", "Ge", "Ti", "Ti", "Ti", "Ge", "Ge", "Ti", "Ti", "Ge", "Ge", "Ti", "Ti", "Ge", "Ge", "Ge", "Ti", "Ge", "Ge", "Ge", "Ge", "Ge", "Ge", "Ge", "Ge", "Ge", "Ge", "Ge", "Ge", "Ge", "Ge", "Ge", "Ge", "Ge", "Ge", "Ge", "Ge", "Ge", "Ge", "Ge", "Ge", "Ge", "Ge", "Ge", "Ge", "Ge", "Ge", "Ge", "Ge", "Ge", "Ge", "Ge", "Ge", "Ge", "Ge", "Ge", "Ge", "Ge", "Ge", "Ge", "Ge", "Ge", "Ge", "Ge", "Ge", "Ge", "Ge", "Ge", "Ge", "Ge", "Ge", "Ge", "Ge", "Ge", "Ge", "Ti", "Ge", "Ge", "Ti", "Ge", "Ge", "Ge", "Ge", "Ge", "Ge", "Ti", "Ti", "Ti", "Ti", "Ti", "Ti", "Ti", "Ti", "Ti", "Ti", "Ti", "Ti", "Au", "Au", "Au", "Au", "Ti", "Ti", "Ti", "Ti", "Ti", "Ti", "Ti", "Ti", "Ti", "Ti", "Ti", "Ti", "Au", "Au", "Au", "Au", "Ti", "Ti", "Ti", "Ti", "Ti", "Ti", "Ti", "Ti", "Ti", "Ti", "Ti", "Ti"], "cartesian_positions_angstrom": [[-2.854, 2.665, -15.307], [1.188, 3.97, -15.239], [-6.897, 5.425, -15.017], [-2.779, 6.791, -14.964], [-0.431, 1.873, -14.245], [-5.326, 7.556, -14.166], [-4.373, 4.719, -14.165], [-1.029, 4.777, -13.813], [1.236, 6.258, -13.714], [-2.906, 8.944, -13.189], [3.079, 4.715, -13.162], [-0.824, 7.562, -13.044], [-2.711, 3.308, -12.722], [0.904, 3.232, -12.546], [-6.6, 6.166, -12.23], [-3.102, 5.986, -12.065], [-4.793, 8.11, -11.624], [-5.122, 4.174, -11.626], [-1.109, 1.623, -11.546], [0.572, 5.576, -11.119], [-4.342, 10.526, -10.606], [-1.622, 7.27, -10.488], [-1.443, 4.266, -10.649], [-3.448, 2.909, -10.098], [-6.624, 7.305, -9.922], [-4.463, 5.835, -9.839], [-2.039, 0.896, -9.202], [0.174, 4.62, -8.266], [-2.025, 8.351, -8.169], [-3.994, 9.888, -8.189], [-4.125, 4.213, -7.933], [1.932, 2.931, -7.938], [-1.85, 3.0, -7.901], [-2.007, 7.095, -6.02], [-6.02, 7.095, -6.02], [2.007, 7.095, -6.02], [-4.013, 5.676, -6.02], [-8.027, 5.676, -6.02], [0.0, 5.676, -6.02], [-4.013, 4.257, -4.013], [-4.013, 9.932, -4.013], [0.0, 4.257, -4.013], [-2.007, 8.514, -4.013], [-6.02, 8.514, -4.013], [-2.007, 2.838, -4.013], [-2.007, 7.095, -2.007], [-6.02, 7.095, -2.007], [2.007, 7.095, -2.007], [-4.013, 5.676, -2.007], [-8.027, 5.676, -2.007], [0.0, 5.676, -2.007], [-4.013, 4.257, 0.0], [-4.013, 9.932, 0.0], [0.0, 4.257, 0.0], [-2.007, 8.514, 0.0], [-6.02, 8.514, 0.0], [-2.007, 2.838, 0.0], [-2.007, 7.095, 2.007], [-6.02, 7.095, 2.007], [2.007, 7.095, 2.007], [-4.013, 5.676, 2.007], [-8.027, 5.676, 2.007], [0.0, 5.676, 2.007], [-4.013, 4.257, 4.013], [-4.013, 9.932, 4.013], [0.0, 4.257, 4.013], [-2.007, 8.514, 4.013], [-6.02, 8.514, 4.013], [-2.007, 2.838, 4.013], [-2.007, 7.095, 6.02], [-6.02, 7.095, 6.02], [2.007, 7.095, 6.02], [-4.013, 5.676, 6.02], [-8.027, 5.676, 6.02], [0.0, 5.676, 6.02], [0.081, 4.216, 7.974], [-4.116, 9.927, 8.062], [-4.016, 4.393, 8.148], [-2.01, 2.878, 8.108], [-2.033, 8.622, 7.949], [-5.692, 7.746, 8.399], [-0.442, 5.685, 9.978], [1.914, 4.188, 9.797], [-2.623, 7.15, 9.852], [-3.617, 11.277, 10.386], [-4.897, 5.695, 10.257], [-0.831, 2.298, 10.423], [0.201, 8.927, 10.712], [-6.145, 7.88, 11.66], [1.648, 6.166, 11.69], [-2.282, 9.258, 11.674], [-2.358, 5.011, 11.776], [-0.776, 7.112, 12.234], [-4.765, 9.951, 12.406], [0.122, 4.102, 12.175], [-3.752, 7.152, 12.305], [-0.274, 1.38, 13.201], [1.715, 8.422, 13.123], [-4.337, 4.28, 13.336], [-6.309, 5.731, 13.23], [-1.809, 5.629, 14.216], [1.196, 5.673, 14.185], [-2.754, 8.551, 14.187], [-5.835, 8.482, 14.244], [-0.282, 7.781, 15.083], [-0.31, 3.522, 15.07], [-4.31, 10.643, 15.119], [-4.286, 6.403, 15.112], [-6.802, 7.091, 16.067], [-2.804, 4.238, 16.076], [-1.794, 9.94, 16.066], [2.22, 7.087, 16.066], [-2.284, 7.09, 16.969], [1.704, 4.253, 16.967], [-4.295, 8.518, 16.974], [-0.291, 5.658, 16.978], [-3.799, 11.346, 17.868], [0.202, 8.503, 17.856], [-4.791, 5.688, 17.875], [-0.785, 2.836, 17.869], [-2.289, 9.229, 18.816], [1.718, 6.39, 18.834], [-6.308, 7.8, 18.819], [-2.298, 4.948, 18.838], [-4.83, 9.938, 19.703], [-0.773, 7.084, 19.772], [-3.788, 7.084, 19.746], [0.196, 4.237, 19.806], [-4.31, 4.214, 20.697], [-0.271, 1.461, 20.699], [-6.301, 5.691, 20.668], [-2.298, 2.82, 20.716], [-5.818, 8.554, 21.576], [-1.753, 5.626, 21.628], [-2.796, 8.461, 21.497], [1.16, 5.689, 21.617]]}, "structure_relaxed_in_r2scan": {"lattice_angstrom": [[4.013, 5.676, 0.0], [-8.027, 5.676, 0.0], [2.607, -3.271, 37.615]], "species": ["Au", "Au", "Au", "Au", "Ti", "Ti", "Ti", "Ti", "Ge", "Ti", "Ti", "Ti", "Ge", "Ge", "Ti", "Ti", "Ge", "Ge", "Ti", "Ti", "Ge", "Ge", "Ge", "Ti", "Ge", "Ge", "Ge", "Ge", "Ge", "Ge", "Ge", "Ge", "Ge", "Ge", "Ge", "Ge", "Ge", "Ge", "Ge", "Ge", "Ge", "Ge", "Ge", "Ge", "Ge", "Ge", "Ge", "Ge", "Ge", "Ge", "Ge", "Ge", "Ge", "Ge", "Ge", "Ge", "Ge", "Ge", "Ge", "Ge", "Ge", "Ge", "Ge", "Ge", "Ge", "Ge", "Ge", "Ge", "Ge", "Ge", "Ge", "Ge", "Ge", "Ge", "Ge", "Ge", "Ge", "Ge", "Ge", "Ge", "Ge", "Ge", "Ti", "Ge", "Ge", "Ti", "Ge", "Ge", "Ge", "Ge", "Ge", "Ge", "Ti", "Ti", "Ti", "Ti", "Ti", "Ti", "Ti", "Ti", "Ti", "Ti", "Ti", "Ti", "Au", "Au", "Au", "Au", "Ti", "Ti", "Ti", "Ti", "Ti", "Ti", "Ti", "Ti", "Ti", "Ti", "Ti", "Ti", "Au", "Au", "Au", "Au", "Ti", "Ti", "Ti", "Ti", "Ti", "Ti", "Ti", "Ti", "Ti", "Ti", "Ti", "Ti"], "cartesian_positions_angstrom": [[-2.895, 2.663, -15.28], [1.14, 3.961, -15.223], [-6.935, 5.43, -15.038], [-2.834, 6.787, -14.982], [-0.45, 1.848, -14.206], [-5.35, 7.536, -14.142], [-4.419, 4.72, -14.15], [-1.119, 4.776, -13.821], [1.185, 6.248, -13.687], [-2.95, 8.956, -13.217], [3.033, 4.732, -13.128], [-0.877, 7.554, -13.064], [-2.769, 3.297, -12.684], [0.843, 3.242, -12.534], [-6.618, 6.153, -12.248], [-3.124, 5.992, -12.059], [-4.819, 8.108, -11.604], [-5.156, 4.136, -11.607], [-1.139, 1.595, -11.521], [0.563, 5.589, -11.058], [-4.352, 10.537, -10.576], [-1.628, 7.255, -10.473], [-1.434, 4.241, -10.669], [-3.468, 2.916, -10.062], [-6.631, 7.243, -9.915], [-4.465, 5.811, -9.821], [-2.051, 0.915, -9.15], [0.15, 4.605, -8.261], [-2.036, 8.365, -8.153], [-4.029, 9.868, -8.175], [-4.141, 4.219, -7.912], [1.902, 2.916, -7.943], [-1.859, 3.031, -7.855], [-2.007, 7.095, -6.02], [-6.02, 7.095, -6.02], [2.007, 7.095, -6.02], [-4.013, 5.676, -6.02], [-8.027, 5.676, -6.02], [0.0, 5.676, -6.02], [-4.013, 4.257, -4.013], [-4.013, 9.932, -4.013], [0.0, 4.257, -4.013], [-2.007, 8.514, -4.013], [-6.02, 8.514, -4.013], [-2.007, 2.838, -4.013], [-2.007, 7.095, -2.007], [-6.02, 7.095, -2.007], [2.007, 7.095, -2.007], [-4.013, 5.676, -2.007], [-8.027, 5.676, -2.007], [0.0, 5.676, -2.007], [-4.013, 4.257, 0.0], [-4.013, 9.932, 0.0], [0.0, 4.257, 0.0], [-2.007, 8.514, 0.0], [-6.02, 8.514, 0.0], [-2.007, 2.838, 0.0], [-2.007, 7.095, 2.007], [-6.02, 7.095, 2.007], [2.007, 7.095, 2.007], [-4.013, 5.676, 2.007], [-8.027, 5.676, 2.007], [0.0, 5.676, 2.007], [-4.013, 4.257, 4.013], [-4.013, 9.932, 4.013], [0.0, 4.257, 4.013], [-2.007, 8.514, 4.013], [-6.02, 8.514, 4.013], [-2.007, 2.838, 4.013], [-2.007, 7.095, 6.02], [-6.02, 7.095, 6.02], [2.007, 7.095, 6.02], [-4.013, 5.676, 6.02], [-8.027, 5.676, 6.02], [0.0, 5.676, 6.02], [0.139, 4.181, 7.942], [-4.114, 9.859, 7.99], [-4.008, 4.432, 8.146], [-2.003, 2.903, 8.1], [-2.007, 8.606, 7.956], [-5.777, 7.725, 8.421], [-0.464, 5.592, 9.965], [1.981, 4.232, 9.786], [-2.55, 7.071, 9.837], [-3.605, 11.22, 10.182], [-4.923, 5.738, 10.278], [-0.827, 2.187, 10.393], [0.122, 8.995, 10.739], [-6.118, 7.907, 11.711], [1.654, 6.211, 11.682], [-2.287, 9.342, 11.716], [-2.323, 5.01, 11.791], [-0.761, 7.153, 12.252], [-4.744, 10.017, 12.368], [0.14, 4.107, 12.183], [-3.709, 7.187, 12.299], [-0.251, 1.412, 13.313], [1.704, 8.444, 13.241], [-4.323, 4.338, 13.38], [-6.278, 5.799, 13.377], [-1.795, 5.683, 14.217], [1.215, 5.672, 14.174], [-2.755, 8.578, 14.221], [-5.78, 8.566, 14.286], [-0.28, 7.812, 15.118], [-0.284, 3.563, 15.103], [-4.294, 10.674, 15.158], [-4.268, 6.442, 15.163], [-6.821, 7.114, 16.107], [-2.793, 4.238, 16.078], [-1.753, 9.992, 16.073], [2.235, 7.145, 16.066], [-2.266, 7.11, 16.981], [1.724, 4.297, 16.974], [-4.278, 8.55, 16.989], [-0.277, 5.694, 16.964], [-3.79, 11.387, 17.912], [0.234, 8.545, 17.916], [-4.776, 5.704, 17.913], [-0.789, 2.858, 17.92], [-2.271, 9.258, 18.812], [1.726, 6.418, 18.844], [-6.293, 7.836, 18.828], [-2.275, 4.98, 18.843], [-4.806, 9.95, 19.714], [-0.78, 7.102, 19.753], [-3.772, 7.135, 19.72], [0.236, 4.292, 19.771], [-4.294, 4.256, 20.687], [-0.259, 1.47, 20.694], [-6.296, 5.716, 20.649], [-2.277, 2.852, 20.726], [-5.792, 8.583, 21.596], [-1.746, 5.693, 21.623], [-2.789, 8.491, 21.505], [1.164, 5.695, 21.624]]}}], "notes_on_the_results": {"notes": ["the chemical potentials given are in the middle of the range that the two crystals allow; the search could add or remove atoms at those, as if from a reservoir, and the interface energy includes what that gained; had the two crystals been their only source, with pure elements left over, the same cells would give about 0.4 J/m², or less if those elements reacted in turn", "at hole barriers under 0.02 eV the Fermi level is inside r²SCAN's own valence band, whose holes may hold the barrier up", "in its cell the two crystals have mixed, so the interface isn't abrupt: the barrier there is that of the mixed layer found, and not of the contact's own crystal and face, and the interface energy includes the heat of that reaction, as far as this thin cell and short search let it go"]}, "run_times": ["structure search with the learned potential PET-MAD (136 atoms): 446 s on 16 vCPUs (Intel Xeon).", "r²SCAN relaxation in our DFT code (136 atoms): 192 s on 16 vCPUs (AMD EPYC).", "r²SCAN single point in our DFT code (136 atoms): 844 s on 16 vCPUs (AMD EPYC)."]}